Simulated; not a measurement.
{"material": "amorphous Si₈₆Mg₁₄ oxynitride with 25% N", "nominal_atomic_percent": {"Mg": 5.28, "N": 15.58, "O": 46.73, "Si": 32.41}, "how_its_cells_were_made": "The learned potential PET-MAD-S 1.6 cooled 6 melts of about 102 atoms (starting temperature 3700 to 4200 K) at 82 to 92 K/ps, with its pressure corrected to DFT's, to 45% of their starting temperature, and then to 300 K in a few ps. VASP, in r²SCAN+rVV10 without spin, then relaxed each glass's atoms and volume at 0 K. Springs kept the hot anions from pairing. So fast a quench leaves more disorder than a real glass has, and the composition may really crystallise or unmix.", "cell": "Number 1 of 6. One cell's values scatter about the glass's.", "atoms_in_the_cell": {"Mg": 5, "N": 16, "O": 47, "Si": 33}, "structure": {"method": "A learned potential's quench, last relaxed in r²SCAN+rVV10 by our DFT code.", "cubic_cell_side_angstrom": 10.823, "positions_angstrom": {"Mg": [[3.89, 0.22, 5.19], [2.81, 0.01, 1.76], [0.26, 8.21, 10.03], [0.28, 8.71, 2.83], [1.83, 3.04, 10.51]], "N": [[1.56, 3.93, 8.61], [1.46, 3.18, 5.64], [7.01, 9.76, 9.97], [6.07, 2.01, 2.58], [3.88, 7.41, 5.74], [4.23, 2.64, 4.86], [3.71, 2.31, 7.45], [0.41, 6.19, 9.96], [2.04, 9.17, 10.06], [4.11, 0.05, 9.22], [3.66, 4.68, 6.67], [2.34, 9.81, 5.92], [6.43, 1.22, 5.24], [6.91, 10.22, 3.1], [6.42, 3.33, 6.85], [7.98, 1.76, 0.57]], "O": [[10.45, 1.73, 4.15], [10.65, 1.65, 1.46], [6.81, 7.55, 5.07], [10.76, 5.92, 7.39], [8.45, 1.36, 7.07], [8.8, 9.79, 7.91], [2.32, 6.52, 7.93], [2.2, 1.06, 10.78], [5.48, 9.65, 5.4], [5.19, 0.01, 0.85], [6.61, 6.92, 10.14], [4.95, 2.4, 9.97], [9.25, 8.57, 3.42], [1.05, 10.54, 2.73], [10.63, 4.31, 3.74], [7.77, 5.59, 6.25], [2.35, 8.23, 3.64], [4.25, 0.15, 3.2], [8.61, 5.95, 3.85], [8.22, 10.1, 5.47], [6.66, 3.88, 4.43], [6.05, 1.0, 8.01], [9.69, 0.21, 10.07], [3.71, 3.85, 0.86], [2.82, 4.4, 3.43], [2.0, 2.02, 3.14], [9.02, 8.43, 10.08], [1.46, 4.77, 1.15], [4.96, 8.0, 3.4], [1.07, 7.36, 5.49], [1.53, 0.25, 8.26], [9.82, 5.5, 1.49], [9.21, 10.3, 1.59], [10.65, 0.02, 6.34], [0.69, 7.49, 1.36], [0.41, 8.65, 7.62], [3.55, 6.29, 2.07], [9.13, 3.45, 5.67], [8.37, 3.63, 2.55], [4.79, 8.68, 10.19], [7.5, 8.22, 1.43], [5.13, 4.89, 9.63], [4.96, 6.83, 8.02], [3.36, 8.78, 1.42], [3.62, 6.7, 10.38], [6.39, 3.98, 0.87], [9.35, 7.6, 5.97]], "Si": [[3.28, 8.27, 10.66], [5.29, 8.04, 4.99], [6.83, 10.46, 4.77], [4.7, 3.38, 6.47], [4.63, 1.53, 8.65], [7.6, 4.09, 5.78], [7.45, 8.19, 10.65], [5.11, 3.78, 10.77], [9.34, 4.86, 2.88], [9.09, 10.74, 6.66], [2.61, 3.06, 4.29], [5.11, 6.51, 9.6], [2.41, 10.74, 9.61], [2.36, 3.5, 7.2], [5.65, 0.35, 2.37], [1.11, 10.09, 7.03], [10.78, 7.36, 6.66], [0.36, 6.02, 0.77], [1.06, 5.57, 8.57], [8.21, 6.76, 5.19], [5.83, 2.49, 4.16], [7.31, 2.82, 1.6], [5.38, 10.18, 10.18], [0.54, 1.23, 2.89], [6.89, 1.69, 6.84], [8.62, 9.97, 9.48], [3.56, 7.77, 2.66], [2.9, 4.84, 1.9], [9.33, 0.89, 0.75], [8.24, 9.29, 2.44], [10.59, 3.18, 4.93], [3.7, 6.34, 7.1], [2.41, 8.25, 5.3]]}}, "density": {"method": "The volume that VASP's r²SCAN+rVV10 gave after the learned potential's quench.", "known_error": "It was 4% from the measured density (root mean square) in 45 oxide glasses and dense films.", "g_per_cm3": 2.65}, "thermal_conductivity": {"method": "Calculated by the harmonic theory of Allen and Feldman, in r²SCAN+rVV10 without spin, by our plane-wave PAW DFT code. That relaxed the cell's atoms again at its volume, to 0.003 eV/Å, and found its force constants by perturbation theory, at 500 eV and Γ. They were interpolated to 4×4×4 wavevectors, with the long-ranged forces of the Born charges. A mode's diffusivity sums its couplings to the others by the heat flux, and we gave that sum's delta function a Gaussian's standard deviation of 1.6 meV, which is four spacings of the lower half of the modes. The modes have Bose–Einstein statistics, and the structure is frozen at every temperature. Anharmonicity, the long free paths of sound waves, any electrons' heat and a film's interfaces are left out.", "known_error": "It usually reads low, and it failed its check on films. For about 55 bulk oxide glasses at room temperature, it gave a median 0.8 of the measured value, and 0.65 to 1.1 for eight in ten. About a quarter of those were measured as diffusivities, which we multiplied by our own heat capacities. For 19 oxide and nitride films the median was 0.8 too, but that range was 0.5 to 1.6, and it predicted the changes between one laboratory's films no better than assuming none. In–Zn and In–Ga–Zn oxides read 0.45 to 0.75, and no oxide of Hf or Zr could be checked. Other temperatures are nearly unchecked, and the cold values can be much lower still, as Si₃N₄'s was at 100 K.", "at_300_k_w_per_m_k": 1.06, "along_x_y_and_z_at_300_k_w_per_m_k": [1.11, 0.974, 1.1], "by_temperature_w_per_m_k": {"100 K": 0.471, "150 K": 0.696, "200 K": 0.857, "250 K": 0.973, "300 K": 1.06, "400 K": 1.18, "500 K": 1.25, "600 K": 1.3}}, "dielectric_response": {"method": "Perturbation theory in r²SCAN+rVV10 by our DFT code, on a shifted 2×2×2 mesh, with the ions' part from the harmonic modes at Γ. One soft mode can dominate that part in a cell.", "known_error": "These weren't themselves checked against measurements. In 356 oxide cells both constants were a median 2% above those of a method in VASP, whose static constant erred by about 25% against measured oxides. That one was 1.6 to 1.8 times too high for five of nine films with much La or Zr, and only 0.4 to 0.6 of the four highest measured constants, those of Nb₂O₅, SrTa₂O₆, LaLuO₃ and a bismuth borate.", "electronic_dielectric_constant": 2.73, "static_dielectric_constant": 6.64, "mean_born_charges_e": {"Mg": 2.13, "N": -2.08, "O": -1.76, "Si": 3.19}}, "run_times": ["r²SCAN+rVV10 relaxation, perturbation theory with a field and Allen–Feldman sums in our DFT code (101 atoms): 373 s on 16 vCPUs (AMD EPYC)."]}